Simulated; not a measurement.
{"formula": "YScZn4", "space_group": "F-43m", "property": "Bader charges", "method": {"name": "r²SCAN, with Bader's analysis of the density", "program": "our DFT code", "known_error": "In our tests on over 100 crystals, our DFT code's and VASP's mean charges of an element differed by 0.01 e in the median, and by about 0.3 e at most, in perchlorates, where our DFT code's match a calculation with all the electrons."}, "notes": ["A Bader charge is not an oxidation state: in a salt it's usually smaller, and in an alloy it also counts how the atoms share the space.", "Our own script averages the atoms' charges, and gives any maximum of the density on a bond between two like atoms of a non-metal or metalloid to those atoms.", "Electrons between the atoms, as in an electride, count as an atom's unless the density has a maximum there."], "values": {"mean_charges_e": {"Y": 1.48, "Sc": 1.4, "Zn": -0.72}, "mean_basin_volumes_Å3": {"Y": 16.4, "Sc": 13.1, "Zn": 19.2}}, "structure": {"cell": {"a": 7.516}, "sites": [["Y", "4a", 0, 0, 0], ["Sc", "4c", 0.25, 0.25, 0.25], ["Zn", "16e", 0.6246, 0.6246, 0.6246]], "relaxed_in": "r²SCAN", "starting_structure": "a calculated one from the Alexandria database"}, "ground_state": {"method": "r²SCAN", "program": "our DFT code", "energy_above_hull_meV_per_atom": 62, "magnetic_order": "none"}, "notes_on_the_results": {"notes": ["The remaining notes are on the crystal's structure and ground state.", "The crystal lies 62 meV per atom above another structure of this formula, one built by analogy with a form of YMgZn₄, in space group P6/mmm."]}, "run_times": {"this_property": ["Our DFT code, r²SCAN single point with Bader charges (6 atoms, 1,024 k-points): 19 s on 4 vCPUs (Intel Xeon)."]}}